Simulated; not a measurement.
{"formula": "La2Au6Ga3", "space_group": "R-3c", "property": "relaxed structure and formation energy", "method": {"name": "r²SCAN", "program": "our DFT code", "known_error": "On alloys and other crystals with few anions or none in our tests, it missed measured formation enthalpies by 0.05 eV per atom and volumes by 1.5% on average. Its competing phases and elements may have used any of our builds. Put on one zero, their energies agreed within 0.13 meV per atom in nine of ten, but about one magnetic run in fifty ended in another state."}, "notes": ["A learned potential took the relaxation's first steps, and DFT finished it. No distortion of lower symmetry was looked for, except any that an order of spins or orbitals brings, so the crystal may be unstable against one.", "The values with spin–orbit coupling rest on a further run, with no atom moved. All the others leave it out. In our tests on six compounds, our DFT code and VASP differed by 0.01 eV per atom on average in the coupling's effect on the formation energy.", "The hull is built from a list of measured and predicted phases of these elements, in the same method. Most of those were relaxed by a learned potential and then loosely by DFT, which in a few left the potential's cell as it was.", "In our tests the cohesive energies of 22 transition metals missed by 0.4 eV per atom on average, and a compound carries its elements' errors in proportion.", "The states at the Fermi level are averaged over about 0.1 eV.", "The formation energy is relative to double hcp La, fcc Au and α-Ga.", "Our list of phases has no other structure of this formula, so none was compared."], "values": {"formation_energy_eV_per_atom": -0.677, "energy_above_hull_meV_per_atom": 6, "cohesive_energy_eV_per_atom": 4.03, "band_gap_eV": 0.0, "states_at_fermi_level_per_eV_per_atom": 0.51, "unenhanced_sommerfeld_coefficient_mJ_per_K2_per_mol_of_atoms": 1.2, "density_g_per_cm3": 12.37, "volume_Å3_per_atom": 20.36, "magnetic_order": "none", "formation_energy_with_spin_orbit_eV_per_atom": -0.696, "band_gap_with_spin_orbit_eV": 0.0, "states_at_fermi_level_with_spin_orbit_per_eV_per_atom": 0.48, "dimensions_of_bonding": 3, "is_polar": false, "nearest_neighbours_Å": {"Au–Ga": 2.58, "La–Au": 3.23}, "neighbours": {"La": "12 Au at 3.23 to 3.63 Å, 6 Ga (3 at 3.60 and 3 at 3.78 Å) and 1 La at 3.98 Å", "Au": "3 Ga (1 at 2.58, 1 at 2.68 and 1 at 2.82 Å), 4 Au (2 at 2.86, 1 at 2.94 and 1 at 3.02 Å) and 4 La at 3.23 to 3.63 Å", "Ga": "6 Au (2 at 2.58, 2 at 2.68 and 2 at 2.82 Å), 2 Ga at 2.76 Å and 2 La at 3.60 Å"}, "lowest_mixture_of_other_formulas": [{"formula": "LaAu3Ga3", "space_group": "Pmmn", "share_of_atoms": 0.412, "formation_energy_eV_per_atom": -0.613, "structure_is_by_analogy": true}, {"formula": "La14Au51", "space_group": "P-6", "share_of_atoms": 0.348, "formation_energy_eV_per_atom": -0.712, "structure_is_from": "the Materials Project"}, {"formula": "LaAu2Ga2", "space_group": "P4/nmm", "share_of_atoms": 0.241, "formation_energy_eV_per_atom": -0.76, "structure_is_from": "Alexandria"}], "energy_above_that_mixture_meV_per_atom": 6}, "structure": {"cell": {"a": 8.459, "c": 21.689}, "sites": [["La", "12c", 0, 0, 0.0917], ["Au", "36f", 0.0084, 0.3612, 0.3491], ["Ga", "18e", 0.1881, 0, 0.25]], "relaxed_in": "r²SCAN", "before_relaxation": {"source": "a guess, made by putting other elements into another crystal's structure, and relaxing or resizing it with learned potentials", "space_group": "R-3c", "cell": {"a": 8.428, "c": 21.62}, "sites": [["La", "12c", 0, 0, 0.0946], ["Au", "36f", 0.0043, 0.3581, 0.3495], ["Ga", "18e", 0.1881, 0, 0.25]]}}, "notes_on_the_results": {"notes": ["The relaxed crystal is itself among the listed phases, one built by analogy with a form of Sr₂Au₆Ga₃.", "No lower state came from starting with parallel or opposed spins."]}, "run_times": {"relaxation_and_ground_state": ["The learned potential PET-MAD, first guess at the structure, which DFT may not use (22 atoms): 20 s on 4 vCPUs (AMD EPYC).", "Our DFT code, r²SCAN single point, 3 runs (22 atoms): from 10 s (98 k-points, light settings) to 14 s (3×3×3 k-mesh, spin-polarised) on 4 vCPUs (AMD EPYC), summing to 35 s.", "Our DFT code, r²SCAN single point, 9 runs: from 12 s (22 atoms, 108 k-points, spin-polarised, light settings) to 58 s (44 atoms, 54 k-points, spin-polarised, light settings) on 16 vCPUs (Intel Xeon), summing to 3.8 min.", "Our DFT code, r²SCAN relaxation (22 atoms, 108 k-points, 5 steps): 22 s on 16 vCPUs (Intel Xeon).", "Our DFT code, r²SCAN single point with band energies (22 atoms, 5×5×5 k-mesh, bands at 65 k-points): 41 s on 16 vCPUs (Intel Xeon).", "Our DFT code, r²SCAN single point with density of states (22 atoms, 50 k-points, 400-point k-mesh for the density of states): 17 s on 16 vCPUs (Intel Xeon).", "Our DFT code, r²SCAN+SOC single point with density of states (22 atoms, 50 k-points, 400-point k-mesh for the density of states): 55 s on 16 vCPUs (Intel Xeon).", "Together these used 1.7 vCPU-hours."]}}